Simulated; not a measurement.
{"formula": "Co5GaAl2B2", "space_group": "P4/mbm", "property": "relaxed structure and formation energy", "method": {"name": "r²SCAN", "program": "dft", "known_error": "On magnetic metals in our tests, it missed measured formation enthalpies by 0.08 eV per atom and volumes by 2% on average. Its competing phases and elements may have used any of our builds. Put on one zero, their energies agreed within 0.13 meV per atom in nine of ten, but about one magnetic run in fifty ended in another state."}, "notes": ["A learned potential took the relaxation's first steps, and DFT finished it. No distortion of lower symmetry was looked for, except any that an order of spins or orbitals brings, so the crystal may be unstable against one.", "The hull is built from a list of measured and predicted phases of these elements, in the same method. Most of those were relaxed by a learned potential and then loosely by DFT, which in a few left the potential's cell as it was.", "In our tests the cohesive energies of 22 transition metals missed by 0.4 eV per atom on average, and a compound carries its elements' errors in proportion.", "The states at the Fermi level are averaged over about 0.1 eV.", "A label such as Co1 counts that element's sites, in the structure's order.", "Our list of phases has no other structure of this formula, so none was compared.", "r²SCAN puts the magnetic metals Cr, Fe and Co too low in energy beside many of their compounds, so one that has been made can seem unstable, most of all where that element is among its competing phases. In our tests, the formation energies of CoSb, Co₂P, Zr₂Co, HfCo₂, FeGe, FeSi and Cr₃Si lay about 0.1 to 0.2 eV per atom above measured ones, but those of Pt's alloys with Cr or Fe (CrPt₃, FePt, FePt₃ and Fe₃Pt) lay about as far below."], "caution": "Some of these results are doubtful; see the notes after them.", "values": {"formation_energy_eV_per_atom": -0.351, "energy_above_hull_meV_per_atom": 18, "cohesive_energy_eV_per_atom": 4.95, "band_gap_eV": 0.0, "states_at_fermi_level_per_eV_per_atom": 0.15, "unenhanced_sommerfeld_coefficient_mJ_per_K2_per_mol_of_atoms": 0.36, "density_g_per_cm3": 7.28, "volume_Å3_per_atom": 10.04, "magnetic_order": "antiferromagnetic", "kind_of_order_is_decided_in_this_method": true, "net_moment_μB_per_formula_unit": 0.0, "dimensions_of_bonding": 3, "is_polar": false, "nearest_neighbours_Å": {"Co–B": 1.99, "Co–Ga": 2.39, "Al–B": 2.41}, "neighbours": {"Co1": "4 B at 2.04 Å, 6 Co (4 at 2.48 and 2 at 2.79 Å) and 4 Al at 2.52 Å", "Co2": "2 B at 1.99 Å (89° apart), 2 Ga at 2.39 Å, 6 Co at 2.48 to 2.79 Å and 4 Al (2 at 2.58 and 2 at 2.68 Å)", "Ga": "8 Co at 2.39 Å [cube]", "Al": "3 B (1 at 2.41 and 2 at 2.57 Å), 10 Co (2 at 2.52, 4 at 2.58 and 4 at 2.68 Å) and 2 Al at 2.79 Å", "B": "6 Co (4 at 1.99 and 2 at 2.04 Å) and 3 Al (1 at 2.41 and 2 at 2.57 Å)"}, "shortest_distances_of_other_pairs_Å": {"Ga–Ga": 2.79, "Ga–Al": 3.13}, "lowest_mixture_of_other_formulas": [{"formula": "CoB", "space_group": "Pnma", "share_of_atoms": 0.4, "formation_energy_eV_per_atom": -0.287, "structure_is_from": "the Materials Project"}, {"formula": "Co2GaAl", "space_group": "P4/mmm", "share_of_atoms": 0.4, "formation_energy_eV_per_atom": -0.365, "structure_is_from": "the Materials Project"}, {"formula": "CoAl", "space_group": "Pm-3m", "share_of_atoms": 0.2, "formation_energy_eV_per_atom": -0.537, "structure_is_from": "the Materials Project"}], "energy_above_that_mixture_meV_per_atom": 18}, "structure": {"cell": {"a": 8.484, "c": 2.789}, "sites": [["Co", "2c", 0, 0.5, 0.5], ["Co", "8j", 0.0721, 0.2172, 0.5], ["Ga", "2a", 0, 0, 0], ["Al", "4g", 0.175, 0.675, 0], ["B", "4g", 0.3762, 0.8762, 0]], "relaxed_in": "r²SCAN", "before_relaxation": {"source": "a calculated one from the Alexandria database", "space_group": "P4/mbm", "cell": {"a": 8.535, "c": 2.828}, "sites": [["Co", "2c", 0, 0.5, 0.5], ["Co", "8j", 0.0722, 0.2178, 0.5], ["Ga", "2a", 0, 0, 0], ["Al", "4g", 0.175, 0.675, 0], ["B", "4g", 0.3764, 0.8764, 0]]}}, "notes_on_the_results": {"notes": ["The formation energy is relative to ferromagnetic fcc Co (lower in r²SCAN than its usual form), α-Ga, fcc Al and α-rhombohedral B.", "DFT often gives a metal weak moments that the real one lacks, so this one's may not be real.", "It has no gap, as the valence and conduction bands overlap, by at least 0.53 eV."]}, "run_times": {"relaxation_and_ground_state": ["The learned potential PET-OMat, first guess at the structure, which DFT may not use (20 atoms): 11 s on 4 vCPUs (AMD EPYC).", "r²SCAN single point, 2 runs (20 atoms): 15 s (224 k-points, light settings) and 20 s (40 k-points, spin-polarised) on 4 vCPUs (AMD EPYC).", "r²SCAN single point, 8 runs (spin-polarised): from 12 s (20 atoms, 256 k-points, light settings) to 51 s (40 atoms, 112 k-points, light settings) on 16 vCPUs (AMD EPYC), summing to 3.1 min.", "r²SCAN relaxation, 3 runs (20 atoms, spin-polarised): from 21 s (180 k-points, 5 steps) to 33 s (180 k-points, 6 steps) on 16 vCPUs (AMD EPYC), summing to 84 s.", "r²SCAN single point, 5 runs (spin-polarised, light settings): from 65 s (40 atoms, 128 k-points) to 8.9 min (80 atoms, 64 k-points) on 16 vCPUs (AMD EPYC), summing to 25 min.", "r²SCAN single point with band energies, 5 runs (20 atoms, 450 k-points, spin-polarised): from 24 s (bands at 12 k-points) to 95 s (bands at 315 k-points) on 16 vCPUs (AMD EPYC), summing to 4.3 min.", "Together these used 9.0 vCPU-hours."]}}